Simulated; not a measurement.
{"formula": "SrMg3Pt", "space_group": "P2_1/m", "property": "optical response and colour of a metal", "method": {"name": "r²SCAN", "program": "dft", "known_error": "In our tests on 21 metals, its reflectance near 633 nm missed the measured one by 4 percentage points in the median, but by 19 to 28 in copper, TiN and AuAl₂, and in an earlier test by 38 in VN."}, "notes": ["The spectrum is that of independent particles, without local fields or spin–orbit coupling. The free electrons' damping isn't calculated, but taken as 0.1 eV. The transitions between bands are smeared by 0.1 eV, and their lifetimes, which would smooth peaks and dips, are left out.", "A reflectance is a flat surface's at normal incidence, and the colour is that of its mirror reflection in daylight. They and ε are means over polarisations. The film is free-standing and has that mean ε, and the sunlight is AM1.5G. The sphere is far smaller than the wavelength, and a value for a range is a mean over photon energy.", "The lowest plasmon is taken as the first energy at which ε₁ rises through zero with an ε₂ under 2, or under 5 if that zero is sharp. The strongest peak of energy loss can lie far higher. Over 8 eV ε₁ often grazes zero, so the plasmon can be many eV wide, and another zero could have counted. Its energy hasn't been tested against measurement."], "structure": {"cell": {"a": 5.897, "b": 6.168, "c": 7.35, "beta": 112.53}, "sites": [["Sr", "2e", 0.0762, 0.25, 0.3789], ["Mg", "2e", 0.0408, 0.25, 0.876], ["Mg", "4f", 0.4714, 0.504, 0.209], ["Pt", "2e", 0.6581, 0.25, 0.5366]], "relaxed_in": "r²SCAN", "starting_structure": "a calculated one from the Alexandria database"}, "values": {"unscreened_plasma_energy_of_free_electrons_eV": 4.24, "least_unscreened_plasma_energy_over_polarisations_eV": 3.7, "polarisation_of_plasmon_and_onset": "in the direction in which the crystal conducts best", "lowest_plasmon_eV": 8.73, "interband_onset_eV": null, "reflectance_percent": {"450 nm": 63, "550 nm": 68, "633 nm": 71, "650 nm": 71}, "permittivity_at_633_nm": {"ε1": -12, "ε2": 11}, "interband_ε2": {"0.5 eV": 103, "0.75 eV": 60, "1 eV": 36, "1.25 eV": 24, "1.5 eV": 16, "2 eV": 11, "3 eV": 5.6, "5 eV": 2.7}, "plasmonic_quality_−ε1/ε2_at_633_nm": 1.0, "colour_CIELAB": {"L*": 86, "a*": 1, "b*": 4, "C*": 4}, "sunlight_absorbed_by_an_opaque_piece_percent": 27, "daylight_through_a_10_nm_film_percent": 37, "width_of_hyperbolic_range_eV": 0.0, "absorption_of_a_small_sphere_in_water_um2_per_um3": {"400 to 700 nm": 27, "700 to 1350 nm": 4.0}, "mean_interband_ε2_from_800_to_2500_nm": 43}, "ground_state": {"method": "r²SCAN", "program": "dft", "energy_above_hull_meV_per_atom": 83, "magnetic_order": "none"}, "notes_on_the_results": {"notes": ["The free electrons' plasma energy is 4.24 eV (5.0 perpendicular to the ab plane, 3.8 along b and 3.7 along a). The plasmon is given for light polarised in the direction in which the crystal conducts best. With the transitions between bands, the lowest plasmon lies at 8.73 eV, where that polarisation's ε₁ rises through zero and ε₂, with the free electrons' part, is 0.82.", "For light polarised in the direction in which the crystal conducts best, the ε₂ of the transitions between bands is already over 1 at 0.3 eV, the lowest energy that is looked at, so no onset is given. A clear window, in which it stays under 1 just above the plasmon, is looked for only where the plasmon lies under 5 eV.", "At 633 nm, by axis, ε is −15 + 7.5i nearly perpendicular to the ab plane, −11 + 13i along b and −9.0 + 13i at 5° from a. Depending on the polarisation, the reflectance runs from 64 to 81%, a contrast of 17 points.", "The absorption of a small sphere of it in water has no strong, clear peak between 0.5 and 5 eV, but rises to 153 μm² per μm³ by 5 eV. The sphere's plasmon needs ε₁ near −3.5 and a small ε₂."]}, "run_times": {"this_property": ["r²SCAN single point with independent-particle optics (10 atoms, 252 k-points, 126-point k-mesh for the optics, 149 bands, k·p interpolation between the k-points): 41 s on 16 vCPUs (AMD EPYC)."]}}